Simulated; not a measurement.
{"formula": "BaMgPd", "space_group": "Cmcm", "property": "electric field gradients and quadrupole couplings", "method": {"name": "r²SCAN+rVV10", "program": "our DFT code", "known_error": "In our tests on 74 crystals, 83 quadrupole couplings of various elements lay typically 10% from the measured ones, and within 25% four times in five, though small ones can be far off."}, "notes": ["The gradients are for atoms at rest. Vzz is the tensor's principal value of largest size. A coupling is the size of eQVzz/h, for the isotope's tabulated quadrupole moment Q (Stone, IAEA, INDC(NDS)-0833, 2021).", "The gradient at Pd is what is left of large parts that cancel. In our repeats of gradients over 0.3 × 10²¹ V/m² that passed our other checks, our DFT code's and VASP's sizes differed by over a quarter at 3 of 36 sites of Pd and 12 of 55 of Pt."], "caution": "Some of these results are doubtful; see the notes after them.", "structure": {"cell": {"a": 4.244, "b": 20.037, "c": 4.336}, "sites": [["Ba", "4c", 0, 0.0984, 0.25], ["Mg", "4c", 0, 0.7498, 0.25], ["Pd", "4c", 0, 0.3325, 0.25]], "relaxed_in": "r²SCAN+rVV10", "starting_structure": "a calculated one from the Alexandria database"}, "values": {"sites": {"Ba": {"Vzz_1e21_V_per_m2": 4.78, "asymmetry": 0.11, "isotope": "137Ba", "quadrupole_coupling_size_MHz": 27.3, "highest_NQR_line_MHz": 13.7}, "Mg": {"Vzz_1e21_V_per_m2": 0.07, "asymmetry": 0.46, "Vzz_axis": "along b", "isotope": "25Mg", "quadrupole_coupling_size_MHz": 0.331, "highest_NQR_line_MHz": 0.096}, "Pd": {"Vzz_1e21_V_per_m2": -2.92, "asymmetry": 0.0, "isotope": "105Pd", "quadrupole_coupling_size_MHz": 46.6, "highest_NQR_line_MHz": 14.0}}}, "ground_state": {"method": "r²SCAN+rVV10", "program": "our DFT code", "energy_above_hull_meV_per_atom": 51, "magnetic_order": "none"}, "notes_on_the_results": {"notes": ["At Ba and Pd, a coarser mesh of k-points may change the gradient by up to a quarter, or by 0.04 × 10²¹ V/m² where it is small.", "The remaining notes are on the crystal's structure and ground state.", "Another structure of this formula, one from OQMD in space group P4/nmm, lies 48 meV per atom below the crystal."]}, "run_times": {"this_property": ["Our DFT code, r²SCAN+rVV10 single point with electric field gradients, 2 runs (6 atoms): 6 s (1,200 k-points) and 13 s (2,080 k-points) on 16 vCPUs (AMD EPYC)."]}}